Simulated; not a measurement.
{"formula": "CsNb4Br11", "space_group": "Pmma", "property": "point defect", "of": {"defect": "Cl on Br's site", "site": ["Br", "4j", 0.0873, 0.5, 0.2224]}, "method": {"name": "HSE06 supercell at one k-point, with the atoms held where r²SCAN+rVV10 left them after a search in PBEsol, and corrected for its size", "program": "VASP 6.6.1, with our DFT code for the band gap and the permittivities, and pydefect 0.10.1 for the correction"}, "notes": ["VASP then ran HSE06 on one of the defect's structures and on the perfect cell, with the atoms held. Those are the states that were stable in r²SCAN or might become so, and the hybrid hasn't tested any other charge. The valence-band top is the perfect cell's highest level, moved by r²SCAN's step from its k-point to the true top, and the gap of 1.1 eV is HSE06's by our DFT code.", "An electron that might trap itself beside it wasn't sought. Only the nearest neighbours are listed, so longer bonds may be left out."], "caution": "The crystal's structure or ground state is in some doubt; see the notes after the results.", "structure": {"cell": {"a": 16.961, "b": 7.289, "c": 7.014}, "sites": [["Cs", "2e", 0.25, 0, 0.4954], ["Nb", "4g", 0, 0.2934, 0], ["Nb", "4j", 0.1388, 0.5, 0.8787], ["Br", "2f", 0.25, 0.5, 0.584], ["Br", "4i", 0.0849, 0, 0.1379], ["Br", "4j", 0.0873, 0.5, 0.2224], ["Br", "4k", 0.25, 0.2623, 0.0137], ["Br", "8l", 0.0778, 0.245, 0.6777]], "relaxed_in": "r²SCAN+rVV10", "starting_structure": "a measured one from the Crystallography Open Database"}, "values": {"host_band_gap_eV": 1.09, "stable_charges": [0], "transition_levels": []}, "ground_state": {"method": "r²SCAN+rVV10", "program": "our DFT code", "energy_above_hull_meV_per_atom": 0, "magnetic_order": "none"}, "notes_on_the_results": {"notes": ["Charges from +2 to −2 were calculated, in a supercell of 64 atoms whose images lie 10.1 Å apart. There, at one mean-value k-point, away from Γ, VASP relaxed 18 defect structures with PBEsol, and then, with r²SCAN+rVV10, the best at each charge that the defect held. A relaxation stops, often at its first step in the second functional, once it is predicted to gain under 4 meV more in the first or 8 meV in the second, and that gain is counted. One that runs out of steps may have up to 50 meV left. The size correction (after Kumagai and Oba) uses a static permittivity of 6.5 to 9.9 by axis, from our DFT code's perturbation theory with r²SCAN. That functional gives this crystal a direct gap of only 0.51 eV, so the permittivity is a rough one, from a coarse k-mesh that avoids the points of high symmetry. Of three sites it is on the one that is lowest at a charge of 0, by 0.07 and 0.09 eV in PBEsol. Its other charges were started only there, and on another site its levels may differ. Of the five sites that Br has, only three were calculated.", "The defect is neutral at every Fermi level, with no level found in the gap. No positive state was found to be stable in the gap. No negative state was found to be stable in the gap.", "Counting from the valence-band top, the study from r²SCAN+rVV10's energies, in the same gap, has no level in the gap.", "At a charge of 0, it has 3 Nb at 2.45 to 2.51 Å, where Br had 3 Nb at 2.56 to 2.63 Å.", "The remaining notes are on the crystal's structure and ground state.", "In r²SCAN+rVV10, a gap as narrow as this crystal's is often half the real one, or less."], "on_the_method": {"known_error": "This sort of defect wasn't checked systematically, but donors' levels deeper than 0.1 eV were 0.3 eV from measured ones on average, and anion vacancies' 0.5 eV."}}, "run_times": {"this_property": ["Our DFT code, r²SCAN single point (32 atoms, 12 k-points): 16 s on 4 vCPUs (AMD EPYC).", "Our DFT code, r²SCAN single point (32 atoms, 60 k-points): 17 s on 16 vCPUs (AMD EPYC).", "Our DFT code, r²SCAN single point with band energies, 3 runs (32 atoms): from 9 s (24 k-points, bands at 4 k-points) to 27 s (36 k-points, bands at 39 k-points) on 16 vCPUs (AMD EPYC), summing to 58 s.", "Our DFT code, HSE06 single point with band energies (32 atoms, 12 k-points, bands at 2 k-points): 3.6 min on 32 vCPUs (AMD EPYC).", "Our DFT code, r²SCAN DFPT permittivity and Born charges with their ground state (32 atoms, 12 k-points): 12 min on 16 vCPUs (Intel Xeon).", "Our DFT code, r²SCAN DFPT Γ-point phonons with their ground state (32 atoms, 12 k-points): 86 min on 16 vCPUs (AMD EPYC).", "pydefect, finite-size charge corrections, 13 runs: 2 to 4 s each on 4 vCPUs, summing to 32 s.", "Its runs, timed or not, include those on the perfect crystal, and the semilocal search for the defect's structures."]}}